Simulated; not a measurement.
{"material": "amorphous Mg₀.₆Zr₀.₄O₁.₄ on Ge₇Sn", "family": "amorphous insulators on silicon, germanium and other cubic channels", "design": {"channel": "Ge7Sn", "host": "Mg", "guest": "Zr", "share": 0.4, "nitrogen": 0}, "what": "one cell of amorphous Mg₀.₆Zr₀.₄O₁.₄", "formula": "Mg28Zr19O66", "method": "Quenched from the melt with the learned potential PET-MAD, which also gave the vibrations, and relaxed with its cell in r²SCAN (our DFT code). The gap with vibrations is from one snapshot, so its difference from the gap at rest is noisy. A gap is at Γ. It passes over one filled level for every 20 anions, and up to as many empty ones that are spread over fewer than ten atoms. The optical permittivity is from r²SCAN in VASP.", "check_against_measurements": {"summary": "This method failed its check, against internal photoemission from one group on 12 channels and photoemission from seven groups on silicon. Between channels, a change in the insulator's conduction edge over the channel's valence edge was 0.68 eV off (root mean square), where 0.5 was allowed and predicting no change gives 0.70. A change of insulator was 0.69 eV off for electrons, against 0.64, and 0.87 for holes, against 0.92. Without silica, both were about twice as far off as predicting no change. Against internal photoemission, the conduction edges of insulators other than silica lay 0.5 eV too low on silicon, on average, and 0.5 eV too high on germanium. Barriers for holes were 0.7 eV too high on average, and Al₂O₃'s and HfO₂'s on silicon 0.9 to 2.3 eV too high. Nine of the alloy channels weren't compared, SiGe among them. The channel's gap, which the barrier for electrons subtracts, is unchecked, as are the density, the permittivity and the bonds.", "properties": {}}, "caveats": ["By our own rule, a cell is partly crystallised if its cations' strongest Bragg peak is over half a perfect crystal's. Glassy ones have 0.15 to 0.4 of it, and some lie between.", "The hybrid's gaps of these glasses can miss those of real films by about 2 eV either way. Silica's is 9.9 eV against a measured 8.9 (Afanas'ev and Stesmans, 2000)."], "quench_ps": 14.7, "partly_crystallised": false, "density_g_cm3": 4.071, "optical_permittivity_zz": 3.562, "gap_ev": {"r2scan": 4.054, "hse06": 5.095, "dielectric_dependent_pbe0": 6.123, "dielectric_dependent_pbe0_with_vibrations": 5.811}, "cations": {"Mg": {"anions_around": 5.071, "median_bond_angstrom": 2.058}, "Zr": {"anions_around": 5.842, "median_bond_angstrom": 2.1}}, "largest_force_left_ev_angstrom": 0.026, "structure_from_learned_potential": {"lattice_angstrom": [[11.238, 0.0, 0.0], [0.0, 11.238, 0.0], [0.0, 0.0, 11.238]], "sites_fractional": [["Mg", 0.1037, 0.9179, 0.3676], ["O", 0.3562, 0.9226, 0.999], ["O", 0.8035, 0.7074, 0.3612], ["O", 0.5041, 0.1525, 0.035], ["O", 0.0683, 0.3746, 0.0893], ["Mg", 0.5984, 0.912, 0.6293], ["Mg", 0.7948, 0.7812, 0.1975], ["O", 0.2305, 0.4902, 0.8621], ["O", 0.9057, 0.3865, 0.5998], ["O", 0.6279, 0.7649, 0.1652], ["O", 0.714, 0.5029, 0.7926], ["Mg", 0.9646, 0.9799, 0.6559], ["Zr", 0.3566, 0.243, 0.9938], ["O", 0.4454, 0.5551, 0.7769], ["O", 0.4697, 0.5828, 0.4932], ["O", 0.2964, 0.1625, 0.1542], ["Zr", 0.4802, 0.7914, 0.077], ["Zr", 0.0989, 0.7056, 0.6688], ["O", 0.2562, 0.6224, 0.6302], ["Mg", 0.9933, 0.2487, 0.6719], ["O", 0.6527, 0.4204, 0.4428], ["O", 0.1121, 0.731, 0.8538], ["Mg", 0.9382, 0.5034, 0.1161], ["Mg", 0.0489, 0.4113, 0.4962], ["Zr", 0.2833, 0.4452, 0.6802], ["Zr", 0.2415, 0.2082, 0.4327], ["O", 0.0638, 0.2228, 0.5016], ["O", 0.9481, 0.8398, 0.2819], ["O", 0.285, 0.1318, 0.6032], ["O", 0.5841, 0.9007, 0.9679], ["O", 0.7393, 0.6241, 0.5687], ["Mg", 0.8407, 0.5261, 0.6643], ["Zr", 0.9892, 0.9567, 0.1361], ["O", 0.9697, 0.9585, 0.4831], ["O", 0.009, 0.1093, 0.0581], ["O", 0.0307, 0.5951, 0.5104], ["Mg", 0.4647, 0.1894, 0.2405], ["Mg", 0.2684, 0.9526, 0.562], ["Zr", 0.7345, 0.1507, 0.7509], ["Zr", 0.7394, 0.3899, 0.2715], ["O", 0.1464, 0.3328, 0.7255], ["O", 0.0381, 0.0766, 0.2828], ["O", 0.1504, 0.7493, 0.3732], ["Mg", 0.3042, 0.9841, 0.1636], ["Mg", 0.7593, 0.7445, 0.6916], ["O", 0.3822, 0.8291, 0.2367], ["O", 0.6292, 0.2496, 0.6363], ["Mg", 0.2309, 0.7236, 0.2137], ["Mg", 0.2113, 0.1639, 0.7627], ["Mg", 0.1115, 0.2075, 0.1588], ["Zr", 0.808, 0.8748, 0.4421], ["O", 0.7725, 0.0264, 0.3675], ["Mg", 0.6222, 0.2883, 0.0321], ["O", 0.0845, 0.601, 0.1891], ["O", 0.1851, 0.2251, 0.9332], ["Zr", 0.088, 0.3791, 0.9058], ["Mg", 0.68, 0.0697, 0.227], ["Mg", 0.607, 0.6413, 0.8298], ["O", 0.4845, 0.375, 0.9365], ["Mg", 0.8104, 0.4009, 0.9034], ["O", 0.6433, 0.5422, 0.2586], ["O", 0.3656, 0.8098, 0.5179], ["O", 0.5866, 0.0457, 0.7544], ["O", 0.2346, 0.3976, 0.5147], ["O", 0.9257, 0.6725, 0.7253], ["O", 0.8479, 0.6595, 0.082], ["O", 0.3184, 0.4095, 0.0803], ["O", 0.8296, 0.0356, 0.8557], ["O", 0.5769, 0.7622, 0.7081], ["O", 0.1231, 0.8696, 0.6315], ["O", 0.7895, 0.9596, 0.1291], ["O", 0.8279, 0.266, 0.3747], ["O", 0.1588, 0.3119, 0.302], ["O", 0.6154, 0.8228, 0.4441], ["O", 0.3819, 0.1484, 0.8203], ["Mg", 0.9833, 0.1219, 0.8944], ["O", 0.9571, 0.512, 0.9293], ["Zr", 0.3845, 0.5343, 0.9521], ["Zr", 0.4632, 0.9057, 0.3882], ["Zr", 0.6396, 0.6156, 0.4279], ["O", 0.6924, 0.2699, 0.8725], ["O", 0.9386, 0.2864, 0.8469], ["Zr", 0.7589, 0.9099, 0.9571], ["Zr", 0.9887, 0.6524, 0.3438], ["O", 0.9472, 0.8618, 0.9843], ["O", 0.7862, 0.8984, 0.6213], ["O", 0.4095, 0.2592, 0.3953], ["O", 0.8531, 0.1475, 0.6094], ["O", 0.9034, 0.4888, 0.2929], ["O", 0.2975, 0.5717, 0.2953], ["O", 0.156, 0.8811, 0.1357], ["Mg", 0.4777, 0.0239, 0.9118], ["Mg", 0.2934, 0.6562, 0.4477], ["O", 0.4329, 0.3472, 0.653], ["O", 0.5151, 0.0275, 0.2693], ["Zr", 0.9306, 0.1305, 0.4196], ["O", 0.7644, 0.7515, 0.8695], ["Mg", 0.5722, 0.3923, 0.7744], ["O", 0.0585, 0.0905, 0.746], ["Mg", 0.68, 0.5948, 0.0978], ["Mg", 0.2155, 0.8152, 0.9733], ["Zr", 0.9368, 0.6919, 0.9142], ["Mg", 0.7606, 0.3114, 0.532], ["O", 0.5415, 0.6307, 0.9915], ["O", 0.2582, 0.0164, 0.3926], ["O", 0.7567, 0.42, 0.0782], ["O", 0.6365, 0.2469, 0.2079], ["Mg", 0.4373, 0.6842, 0.6387], ["Zr", 0.4643, 0.1582, 0.6517], ["O", 0.4857, 0.0163, 0.5413], ["Zr", 0.2018, 0.4567, 0.2091], ["Mg", 0.474, 0.4021, 0.476], ["O", 0.3167, 0.6828, 0.0437]]}, "structure_after_r2scan": {"lattice_angstrom": [[11.05, -0.13, 0.046], [-0.13, 11.326, -0.23], [0.046, -0.23, 11.316]], "sites_fractional": [["Mg", 0.1035, 0.9188, 0.3553], ["O", 0.3574, 0.9221, 0.0056], ["O", 0.805, 0.7058, 0.3613], ["O", 0.4995, 0.1566, 0.0357], ["O", 0.0618, 0.373, 0.0887], ["Mg", 0.6, 0.9097, 0.6281], ["Mg", 0.7926, 0.7821, 0.1966], ["O", 0.2278, 0.4966, 0.8638], ["O", 0.9094, 0.3866, 0.5974], ["O", 0.6205, 0.7633, 0.1809], ["O", 0.7147, 0.5032, 0.7938], ["Mg", 0.9697, 0.9757, 0.6515], ["Zr", 0.3509, 0.2414, 0.9932], ["O", 0.4458, 0.5542, 0.779], ["O", 0.468, 0.5818, 0.4953], ["O", 0.2898, 0.1656, 0.1539], ["Zr", 0.4805, 0.7935, 0.0816], ["Zr", 0.1014, 0.706, 0.6728], ["O", 0.2591, 0.6248, 0.6341], ["Mg", 0.9951, 0.2511, 0.6691], ["O", 0.6524, 0.4171, 0.4434], ["O", 0.113, 0.732, 0.8562], ["Mg", 0.9334, 0.5049, 0.1141], ["Mg", 0.054, 0.4084, 0.488], ["Zr", 0.2874, 0.448, 0.682], ["Zr", 0.2427, 0.2053, 0.4271], ["O", 0.068, 0.2233, 0.5021], ["O", 0.9448, 0.8439, 0.2795], ["O", 0.288, 0.1318, 0.5961], ["O", 0.5878, 0.9025, 0.976], ["O", 0.7403, 0.6207, 0.5684], ["Mg", 0.8379, 0.5237, 0.6624], ["Zr", 0.9881, 0.9593, 0.1366], ["O", 0.9758, 0.9628, 0.4795], ["O", 0.0043, 0.1079, 0.0583], ["O", 0.0387, 0.5925, 0.5041], ["Mg", 0.4669, 0.188, 0.2321], ["Mg", 0.2633, 0.952, 0.5536], ["Zr", 0.7404, 0.1523, 0.753], ["Zr", 0.7403, 0.3868, 0.2744], ["O", 0.1507, 0.3331, 0.7269], ["O", 0.0396, 0.081, 0.2825], ["O", 0.1484, 0.7538, 0.3728], ["Mg", 0.307, 0.9869, 0.1734], ["Mg", 0.762, 0.7456, 0.6891], ["O", 0.3795, 0.8286, 0.2392], ["O", 0.6326, 0.249, 0.6425], ["Mg", 0.2309, 0.7219, 0.2148], ["Mg", 0.2124, 0.1667, 0.7558], ["Mg", 0.1036, 0.2105, 0.1626], ["Zr", 0.8111, 0.8751, 0.4399], ["O", 0.7689, 0.0231, 0.3705], ["Mg", 0.6239, 0.2885, 0.0326], ["O", 0.0821, 0.6014, 0.1886], ["O", 0.1781, 0.2238, 0.9286], ["Zr", 0.088, 0.3812, 0.9064], ["Mg", 0.6823, 0.0681, 0.2295], ["Mg", 0.6078, 0.6433, 0.8301], ["O", 0.4798, 0.3737, 0.9351], ["Mg", 0.8085, 0.4041, 0.9025], ["O", 0.6376, 0.5339, 0.2617], ["O", 0.367, 0.8129, 0.5133], ["O", 0.5893, 0.0445, 0.7548], ["O", 0.2444, 0.3985, 0.5162], ["O", 0.9269, 0.6675, 0.7255], ["O", 0.8424, 0.6598, 0.0796], ["O", 0.3127, 0.4104, 0.0782], ["O", 0.8308, 0.0404, 0.8578], ["O", 0.5776, 0.7641, 0.7105], ["O", 0.1226, 0.868, 0.6345], ["O", 0.7899, 0.9578, 0.1296], ["O", 0.8295, 0.2636, 0.3733], ["O", 0.1514, 0.3199, 0.3081], ["O", 0.618, 0.82, 0.4494], ["O", 0.3802, 0.1424, 0.8204], ["Mg", 0.9915, 0.1275, 0.8945], ["O", 0.9589, 0.5125, 0.9302], ["Zr", 0.3841, 0.5333, 0.9543], ["Zr", 0.4702, 0.9037, 0.3862], ["Zr", 0.6388, 0.6132, 0.4288], ["O", 0.6898, 0.2719, 0.8729], ["O", 0.936, 0.2862, 0.8436], ["Zr", 0.7644, 0.913, 0.9544], ["Zr", 0.9891, 0.6521, 0.3454], ["O", 0.9486, 0.8607, 0.9832], ["O", 0.7943, 0.8962, 0.6209], ["O", 0.4097, 0.26, 0.3856], ["O", 0.8512, 0.1493, 0.6044], ["O", 0.9021, 0.4878, 0.2906], ["O", 0.2952, 0.5737, 0.2954], ["O", 0.1544, 0.8822, 0.1437], ["Mg", 0.4794, 0.0212, 0.9149], ["Mg", 0.2885, 0.6573, 0.449], ["O", 0.4332, 0.3434, 0.6548], ["O", 0.5104, 0.0261, 0.2635], ["Zr", 0.9293, 0.1312, 0.422], ["O", 0.7648, 0.7531, 0.8667], ["Mg", 0.5729, 0.3891, 0.7762], ["O", 0.0565, 0.0945, 0.7397], ["Mg", 0.6737, 0.5895, 0.1043], ["Mg", 0.2152, 0.814, 0.9811], ["Zr", 0.934, 0.6894, 0.9137], ["Mg", 0.7588, 0.3092, 0.5314], ["O", 0.5433, 0.6329, 0.993], ["O", 0.2599, 0.0164, 0.3857], ["O", 0.7551, 0.4205, 0.0785], ["O", 0.6434, 0.2408, 0.2043], ["Mg", 0.4375, 0.6848, 0.6397], ["Zr", 0.4673, 0.1553, 0.6543], ["O", 0.4943, 0.0179, 0.5378], ["Zr", 0.1963, 0.4568, 0.2093], ["Mg", 0.467, 0.4015, 0.4766], ["O", 0.3155, 0.6834, 0.0466]]}, "run_times": ["r²SCAN and HSE06 on the channel's crystal in our DFT code (8 atoms): 55 s on 16 vCPUs (Intel Xeon).", "melt, quench and vibrations of the glass with PET-MAD, 6 runs (113 atoms): 1,947 to 2,046 s each on 4 vCPUs (AMD EPYC).", "r²SCAN relaxation of the glass in our DFT code, 6 runs (113 atoms): 136 to 338 s each on 16 vCPUs (AMD EPYC, Intel Xeon).", "levels of the glass in our DFT code, once with HSE06 and twice with dielectric-dependent PBE0, 6 runs (113 atoms): 216 to 600 s each on 16 vCPUs (AMD EPYC, Intel Xeon).", "melt and quench of the insulator on the channel with PET-MAD, 10 runs (248 atoms): 419 to 1,731 s each on 16 vCPUs (AMD EPYC, Intel Xeon).", "r²SCAN relaxation of the stack in our DFT code, 10 runs (248 atoms): 406 to 639 s each on 16 vCPUs (Intel Xeon)."]}